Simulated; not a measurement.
{"formula": "Mo3Se2S4", "space_group": "P-6m2", "property": "spin–orbit splittings at the band edges", "method": {"name": "r²SCAN with spin–orbit coupling", "program": "dft", "known_error": "In our tests on 11 semiconductors with no atom heavier than tellurium, r²SCAN's split-off energies were typically 5% under the measured ones (in Carrier and Wei, arXiv:cond-mat/0403409), while its gaps are usually too narrow, and its spin splittings have had only one test against measurement (Sakano et al., arXiv:1205.3005)."}, "notes": ["The bands, and so the gap, were made self-consistent with spin–orbit coupling, with no atom moved."], "caution": "The crystal's structure or ground state is in some doubt; see the notes after the results.", "structure": {"cell": {"a": 3.214, "c": 19.584}, "sites": [["Mo", "1a", 0, 0, 0], ["Mo", "2h", "1/3", "2/3", 0.3269], ["Se", "2h", "1/3", "2/3", 0.0863], ["S", "2g", 0, 0, 0.2481], ["S", "2g", 0, 0, 0.4057]], "relaxed_in": "r²SCAN+rVV10", "starting_structure": "a calculated one from the Alexandria database"}, "values": {"r²SCAN_gap_without_the_coupling_eV": 0.86, "r²SCAN_gap_with_the_coupling_eV": 0.84, "valence_top_at": "K", "conduction_bottom_at": "K", "valence_spin_splitting_meV": 180, "conduction_spin_splitting_meV": 3}, "ground_state": {"method": "r²SCAN+rVV10", "program": "dft", "energy_above_hull_meV_per_atom": 20, "magnetic_order": "none"}, "notes_on_the_results": {"notes": ["Without the coupling, neither edge is a threefold level that lies clear of the other bands, so no split-off energy is given.", "Spins at the valence edge: the band's two branches lie 177 meV apart, with their spins along [0 0 1]. The edge is a valley away from the k-points at which time reversal makes them meet, so it has no linear coefficient.", "Spins at the conduction edge: the next level's spin isn't opposed to the edge's. The edge and the nearest level with an opposed spin lie 3.0 meV apart. The edge is a valley away from the k-points at which time reversal makes them meet, so it has no linear coefficient.", "The remaining notes are on the crystal's structure and ground state.", "At its size, the gap in r²SCAN+rVV10 is typically 20 to 40% too narrow, by our tests, and can be under half the real one."]}, "run_times": {"this_property": ["r²SCAN single point, 2 runs (9 atoms): 6 s (98 k-points) and 11 s (288 k-points) on 4 vCPUs (AMD EPYC).", "r²SCAN single point with band energies, 3 runs (9 atoms, 200 k-points): from 11 s (bands at 27 k-points) to 22 s (bands at 91 k-points) on 4 vCPUs (AMD EPYC), summing to 45 s.", "r²SCAN+SOC single point with band energies (9 atoms, 162 k-points, with a search for the band edges over many further k-points): 18 s on 16 vCPUs (AMD EPYC).", "Together these used 8.9 vCPU-minutes."]}}